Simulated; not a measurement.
{"formula": "CuV2O6", "space_group": "P-1", "property": "Bader charges", "method": {"name": "r²SCAN, with Bader's analysis of the density", "program": "our DFT code", "known_error": "In our tests on over 100 crystals, our DFT code's and VASP's mean charges of an element differed by 0.01 e in the median, and by about 0.3 e at most, in perchlorates, where our DFT code's match a calculation with all the electrons."}, "notes": ["Sites are numbered by element in the order of the structure's list, and are given only where an element's atoms differ by 0.05 e or more.", "A Bader charge is not an oxidation state: in a salt it's usually smaller, and in an alloy it also counts how the atoms share the space.", "Our own script averages the atoms' charges, and gives any maximum of the density on a bond between two like atoms of a non-metal or metalloid to those atoms.", "The remaining notes are on the crystal's structure and ground state.", "r²SCAN can choose the wrong magnetic order, or give one to a crystal that really has none."], "caution": "The crystal's structure or ground state is in some doubt; see the notes after the results.", "structure": {"cell": {"a": 3.592, "b": 4.904, "c": 6.681, "alpha": 77.6, "beta": 86.51, "gamma": 73.87}, "sites": [["Cu", "1a", 0, 0, 0], ["V", "2i", 0.2122, 0.548, 0.681], ["O", "2i", 0.081, 0.8651, 0.752], ["O", "2i", 0.2856, 0.2825, 0.8877], ["O", "2i", 0.2733, 0.4688, 0.3986]], "relaxed_in": "r²SCAN", "starting_structure": "a calculated one from the Materials Project"}, "values": {"mean_charges_e": {"Cu": 1.33, "V": 2.31, "O": -0.99}, "charges_of_unlike_sites_e": {"O1": -0.92, "O2": -0.94, "O3": -1.12}, "mean_basin_volumes_Å3": {"Cu": 9.8, "V": 7.1, "O": 14.4}}, "ground_state": {"method": "r²SCAN", "program": "our DFT code", "energy_above_hull_meV_per_atom": 0, "magnetic_order": "ferromagnetic", "kind_of_order_is_decided_in_this_method": false}, "notes_on_the_results": {"notes": ["The remaining notes are on the crystal's structure and ground state.", "The magnetic order is undecided, since the lowest states are too close to rank with confidence.", "The gap depends on the order: in r²SCAN and on the same k-points, another state, with opposed spins and no net moment, has a gap that is 0.07 eV wider.", "Without a U, the gap in r²SCAN of a compound with moments on an open d shell can be several times too narrow."]}, "run_times": {"this_property": ["Our DFT code, r²SCAN single point with Bader charges (9 atoms, 378 k-points, spin-polarised): 19 s on 16 vCPUs (AMD EPYC)."]}}